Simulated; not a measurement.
{"formula": "MnNbTe5", "space_group": "Cmcm", "property": "electric field gradients and quadrupole couplings", "method": {"name": "r²SCAN+rVV10", "program": "dft", "known_error": "In our tests on 74 crystals, none a known magnet or with a U, 83 quadrupole couplings lay typically 10% from the measured ones, but small ones can be far off, and in four salts with nearly degenerate d orbitals Fe's Mössbauer splittings were mostly 1.6 to 3 times too large."}, "notes": ["The gradients are for atoms at rest. Vzz is the tensor's principal value of largest size. A coupling is the size of eQVzz/h, for the isotope's tabulated quadrupole moment Q (Stone, IAEA, INDC(NDS)-0833, 2021). A site's number counts its element's sites in the structure's order.", "Spin–orbit coupling is left out, which can move the gradients at and beside Te. In our tests it moved some heavy elements' by next to nothing, and Bi's in Bi₂Se₃ by over half.", "The gradients are those of the magnetic state, whose order, uneven filling of the orbitals or slight distortion can give a site a gradient or an asymmetry that the structure's symmetry forbids. Where it makes a site's atoms differ, the largest is given. An NQR line leaves out the hyperfine field of that order, which would split it.", "The remaining notes are on the crystal's structure and ground state.", "A non-collinear magnetic order, of which none was calculated, may be lower.", "r²SCAN+rVV10 can give a metal moments that are too large, or that the real one lacks, and can choose the wrong order."], "caution": "Some of these results are doubtful; see the notes after them.", "values": {"sites": {"Mn": {"Vzz_1e21_V_per_m2": -1.42, "asymmetry": 0.69, "isotope": "55Mn", "quadrupole_coupling_size_MHz": 11.3, "highest_NQR_line_MHz": 3.15}, "Nb": {"Vzz_1e21_V_per_m2": 1.6, "asymmetry": 0.4, "Vzz_axis": "along a", "isotope": "93Nb", "quadrupole_coupling_size_MHz": 12.4, "highest_NQR_line_MHz": 2.04}, "Te1": {"Vzz_1e21_V_per_m2": -21.5, "asymmetry": 0.39}, "Te2": {"Vzz_1e21_V_per_m2": 6.41, "asymmetry": 0.94}, "Te3": {"Vzz_1e21_V_per_m2": -19.2, "asymmetry": 0.56}}}, "structure": {"cell": {"a": 3.707, "b": 13.635, "c": 15.464}, "sites": [["Mn", "4a", 0, 0, 0], ["Nb", "4c", 0, 0.4883, 0.25], ["Te", "4c", 0, 0.8317, 0.25], ["Te", "8f", 0, 0.1013, 0.1476], ["Te", "8f", 0, 0.386, 0.0785]], "relaxed_in": "r²SCAN+rVV10", "starting_structure": "a guess, made by putting other elements into another crystal's structure, and relaxing or resizing it with learned potentials"}, "ground_state": {"method": "r²SCAN+rVV10", "program": "dft", "energy_above_hull_meV_per_atom": 30, "magnetic_order": "antiferromagnetic"}, "notes_on_the_results": {"notes": ["At Nb, a coarser mesh of k-points changes the gradient by 7%.", "By Löwdin's projections, Nb's d orbitals hold 4.27 electrons, and dxy + dx²−y² − (dxz + dyz)/2 − dz² is +0.06, with z along the axis of Vzz. These counts move charge from anions to cations, so they compare only between sites with like neighbours, and to about 0.03 electron. A positive imbalance makes Vzz more positive, but uneven p orbitals, which aren't counted, often outweigh it.", "At Mn, Te1, Te2 and Te3, a coarser mesh of k-points may change the gradient by up to a quarter, or by 0.04 × 10²¹ V/m² where it is small.", "Where the asymmetry is near 1, Vzz's sign and axis say little.", "The remaining notes are on the crystal's structure and ground state.", "Another structure of this formula, one built by analogy with a form of CrNbSe₅, in space group P2_1/m, lies 17 meV per atom below the crystal."]}, "run_times": {"this_property": ["r²SCAN+rVV10 single point with electric field gradients, 2 runs (28 atoms, spin-polarised): 88 s (99 k-points) and 2.0 min (132 k-points) on 16 vCPUs (Intel Xeon).", "r²SCAN+rVV10 single point (28 atoms, 126 k-points, spin-polarised): 3.2 min on 16 vCPUs (Intel Xeon).", "Together these used 1.8 vCPU-hours."]}}